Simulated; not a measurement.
{"material": "amorphous Ge₃₄As₂₆Se₄₀", "nominal_atomic_percent": {"As": 26.0, "Ge": 34.0, "Se": 40.0}, "how_its_cells_were_made": "A learned potential (a NEP) cooled 6 melts of about 100 atoms (starting temperature 1200 K) at 0.7 K/ps, under 0.3 GPa, and another, PET-MAD, annealed them. VASP, in r²SCAN+rVV10 without spin, then relaxed each glass's atoms and volume at 0 K. The melts were cooled under a load, which was chosen to bring six trial glasses near their measured densities. So fast a quench leaves more disorder than a real glass has, and the composition may really crystallise or unmix.", "cells": 6, "density": {"method": "The volume that VASP's r²SCAN+rVV10 gave after the learned potential's quench.", "known_error": "It was about 4% under the measured density in 32 chalcogenide glasses and films.", "g_per_cm3": 4.67}, "thermal_conductivity": {"method": "Calculated by the harmonic theory of Allen and Feldman, in r²SCAN+rVV10 without spin, by our plane-wave PAW DFT code. That relaxed each cell's atoms again at its volume, to 0.003 eV/Å, and found its force constants by perturbation theory, at 300 eV and Γ. They were interpolated to 4×4×4 wavevectors, with the long-ranged forces of the Born charges. A mode's diffusivity sums its couplings to the others by the heat flux, and we gave that sum's delta function a Gaussian's standard deviation of 0.44 to 0.45 meV, which is four spacings of the lower half of the modes. The modes have Bose–Einstein statistics, and the structure is frozen at every temperature. Anharmonicity, the long free paths of sound waves, any electrons' heat and a film's interfaces are left out.", "known_error": "It usually reads low, and it failed its check on changes. For about 35 chalcogenide glasses and films at room temperature, it gave a median of about 0.75 of the measured value, and 0.6 to 1.15 for eight in ten. Most bulk selenides read about 0.7, as did Ge₂Sb₂Te₅, the best-measured film, while one laboratory's films and two Te-rich glasses mostly read high. It followed the changes among bulk Ge–Ga–Se glasses, but among like tellurides it did worse than assuming none. Other temperatures are unchecked, and many such glasses soften or crystallise below 600 K.", "numerical_tests": "In tests on about ten chalcogenide cells, another k-point moved the value at 300 K by up to 4%, and the recommended 500 eV by about 1% at most. Leaving out the Born charges' forces lowered it by 2 to 6%. VASP's force constants, with our own sum, gave 7% more in one cell. Twice the atoms moved GeSe₂'s by −1 ± 3%.", "at_300_k_w_per_m_k": 0.181, "its_standard_error_over_the_cells": 0.008, "by_cell_at_300_k_w_per_m_k": {"1": 0.176, "2": 0.176, "3": 0.201, "4": 0.17, "5": 0.205, "6": 0.156}, "thermal_diffusivity_at_300_k_mm2_per_s": 0.124, "by_temperature_w_per_m_k": {"100 K": 0.16, "150 K": 0.172, "200 K": 0.177, "250 K": 0.179, "300 K": 0.181, "400 K": 0.182, "500 K": 0.183, "600 K": 0.183}}, "minimum_thermal_conductivity": {"method": "Cahill and Pohl's formula, for comparison, with the speeds of sound from Voigt's averages of VASP's r²SCAN+rVV10 elastic constants. For those a learned potential proposed how the ions follow a strain.", "known_error": "It reads high. For about 35 chalcogenides, the value at 300 K was a median 1.3 times the measured one, and 1.1 to 2.1 for eight in ten. Such cells' Young's moduli average about 14% under the measured ones, so the speeds are probably a little low.", "longitudinal_and_transverse_speeds_km_per_s": [2.71, 1.5], "at_300_k_w_per_m_k": 0.35, "at_high_temperature_w_per_m_k": 0.35}, "thermodynamics": {"method": "Our harmonic sums over the same r²SCAN+rVV10 modes of our DFT code, at constant volume.", "known_error": "They weren't checked against measurements. They leave out anharmonicity, expansion, the glass transition and the configurational entropy.", "heat_capacity_j_per_g_k": {"100 K": 0.222, "150 K": 0.269, "200 K": 0.292, "250 K": 0.304, "300 K": 0.312, "400 K": 0.319, "500 K": 0.323, "600 K": 0.325}, "vibrational_entropy_at_300_k_j_per_k_and_mole_of_atoms": 38.8, "zero_point_energy_mev_per_atom": 28.0}, "vibrations": {"method": "Our sums over the same harmonic r²SCAN+rVV10 modes and Allen–Feldman diffusivities of our DFT code, with the cells pooled. A participation ratio is 1 where all atoms share a mode's energy equally.", "known_error": "They weren't checked against measurements. In four cells of various glasses, VASP's wavenumbers agreed within about 5 cm⁻¹ (root mean square). So small a cell describes the lowest band poorly, and overstates a localised mode's participation ratio.", "columns": ["per cent of the modes", "their mean diffusivity in mm²/s", "per cent of the conductivity at 300 K", "their mean participation ratio at Γ", "per cent of the infrared intensity at Γ, by the Born charges of every cell"], "by_wavenumber_per_cm": {"0 to 20": [1.1, 0.787, 7.1, 0.35, 0.1], "20 to 40": [6.2, 0.357, 18.8, 0.47, 1.4], "40 to 60": [9.1, 0.258, 20.0, 0.46, 2.3], "60 to 80": [10.4, 0.201, 17.6, 0.48, 3.1], "80 to 100": [10.5, 0.151, 13.3, 0.48, 4.7], "100 to 120": [8.2, 0.116, 8.0, 0.45, 4.4], "120 to 140": [5.7, 0.083, 3.9, 0.33, 5.3], "140 to 160": [3.6, 0.045, 1.3, 0.17, 6.7], "160 to 180": [4.8, 0.036, 1.4, 0.17, 6.7], "180 to 200": [5.4, 0.033, 1.4, 0.17, 9.8], "200 to 220": [6.3, 0.028, 1.4, 0.16, 10.8], "220 to 240": [8.1, 0.029, 1.8, 0.19, 13.3], "240 to 260": [8.2, 0.034, 2.1, 0.2, 13.9], "260 to 280": [6.5, 0.028, 1.3, 0.15, 9.4], "280 to 300": [4.8, 0.019, 0.6, 0.11, 6.4], "300 to 320": [1.1, 0.005, 0.0, 0.04, 1.7]}}, "dielectric_response": {"method": "Perturbation theory in r²SCAN+rVV10 by our DFT code, on one shifted k-point, with the ions' part from the harmonic modes at Γ. One soft mode can dominate that part in a cell, so these are medians over every cell.", "known_error": "These weren't checked against measurements, and defect levels in a quenched cell's gap can inflate them. In 99 chalcogenide cells the electronic constant was a median 6% above that of a method in VASP, and the static one 9%. In cells 1, 2, 3, 4 and 5, the program warned that the k-points may be too few for this response.", "electronic_dielectric_constant": 11.4, "static_dielectric_constant": 17.8, "mean_born_charges_e": {"As": -0.03, "Ge": 2.09, "Se": -1.76}}, "run_times": ["r²SCAN+rVV10 relaxation, perturbation theory with a field and Allen–Feldman sums in our DFT code, 6 runs (100 atoms): 886 to 1,238 s each on 16 vCPUs (AMD EPYC)."]}